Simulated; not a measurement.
{"formula": "Tm2Co2Al", "space_group": "Immm", "property": "magnetic moments under pressure", "method": {"name": "r²SCAN, from cells of slightly less and more volume with the shape and atoms relaxed, at 0 K", "program": "our DFT code", "known_error": "In our tests of r²SCAN on three strongly magnetic metals, the net moment's fall with pressure was within 12% of the measured one in two of them, but three times too small in YFe₂, and in 29 crystals whose d ln m/d ln V was 1 or more, another meta-GGA found no magnetic order in half, and typically differed by a factor of two in the rest; none of those tests used our PAW files with 4f in the core."}, "notes": ["The remaining notes are on the crystal's structure and ground state.", "Tm is calculated as trivalent, with its 4f electrons held in the core, so their moment and levels are left out. Its PAW file is pslibrary's, regenerated with an added f projector that was set by agreement with VASP.", "r²SCAN puts the magnetic metals Cr, Fe and Co too low in energy beside many of their compounds, so one that has been made can seem unstable, most of all where that element is among its competing phases.", "r²SCAN can give a metal moments that are too large, or that the real one lacks, and can choose the wrong order."], "structure": {"cell": {"a": 4.074, "b": 5.288, "c": 8.264}, "sites": [["Tm", "4i", 0, 0, 0.2944], ["Co", "4g", 0, 0.2854, 0], ["Al", "2b", 0, 0.5, 0.5]], "relaxed_in": "r²SCAN", "starting_structure": "a calculated one from the Open Quantum Materials Database"}, "values": {"log_moment_slope_with_log_volume": 3.57, "hydrostatic_bulk_modulus_GPa": 91.0}, "ground_state": {"method": "r²SCAN", "program": "our DFT code", "energy_above_hull_meV_per_atom": 5, "magnetic_order_without_4f_moments": "antiferromagnetic"}, "notes_on_the_results": {"notes": ["With 2% less and more volume (steps of 0.02 in ln V), and the shape and atoms relaxed, in the same magnetic order, the pressure changes by +1.91 and −1.72 GPa, which is a bulk modulus of 91.0 GPa. Each 1% of volume changes a by 0.18%, b by 0.27% and c by 0.55%.", "The integral of the spin density's size, which is 0.60 μB per atom, changes by −7.11% when squeezed and by +7.16% when stretched, so d ln m/d ln V is 3.57."]}, "run_times": {"this_property": ["Our DFT code, r²SCAN relaxation in a fixed cell, 9 runs (10 atoms, 480 k-points, spin-polarised): from 40 s (1 step) to 88 s (4 steps) on 16 vCPUs (AMD EPYC), summing to 9.4 min."]}}